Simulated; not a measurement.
{"formula": "AgGaTeS", "space_group": "I2_12_12_1", "property": "surface energy and band edges", "of": {"face": "(0 1 1)", "terminations": ["Ag, with Te at 0.49 Å beneath it as cut", "S, with Ga at 0.45 Å beneath it as cut"]}, "method": {"name": "r²SCAN+rVV10 on a slab, with HSE06 for the band edges that are marked so", "program": "dft", "known_error": "In our tests on ten faces, ionisation energies were on average 0.4 eV off in HSE06 and 0.8 in r²SCAN, and up to 1.1 and 1.7 too low (MgO), and seven faces' affinities 0.3 and 0.4 eV off on average, and up to 0.9 and 1.2; the surface energy is untested."}, "notes": ["The cut breaks 5.4 Ag–S (2.58 Å), 2.7 Ag–Te (2.79 Å) and 2.7 Ga–Te (2.59 Å) bonds per nm², for the two new faces together.", "The slab's two sides differ, so its energy and stress are their means, and any pair of numbers is in the order of the terminations.", "The slab is bare and stoichiometric. A learned potential (PET-OMat) chose its cut and starting positions, from which r²SCAN+rVV10 relaxed it, with its middle held. A reconstruction may have been missed.", "The values leave out spin–orbit coupling.", "The remaining notes are on the crystal's structure and ground state.", "r²SCAN+rVV10 puts Cu's and Ag's filled d levels too high, so such a compound's gap is typically 0.6 to 1.1 eV too narrow, and can close."], "caution": "Some of these results are doubtful; see the notes after them.", "values": {"mean_surface_energy_J_per_m2": 0.41, "ionisation_energy_eV": [5.33, 5.67], "electron_affinity_eV": [4.27, 4.61], "ionisation_energy_hse06_eV": [5.62, 5.99], "electron_affinity_hse06_eV": [4.03, 4.4], "mean_tensile_surface_stress_averaged_over_directions_N_per_m": 0.2, "outer_atoms_move_out_from_slab_middle_A": [{"Ag": -0.8}, {"S": -0.23}]}, "structure": {"cell": {"a": 5.803, "b": 6.272, "c": 11.094}, "sites": [["Ag", "4c", 0, 0.25, 0.0898], ["Ga", "4c", 0, 0.25, 0.6168], ["Te", "4a", 0.2521, 0, 0.25], ["S", "4b", 0.25, 0.5513, 0]], "relaxed_in": "r²SCAN+rVV10", "starting_structure": "a calculated one from the Open Quantum Materials Database", "slab": {"atoms": 32, "thickness_A": 21.8, "surface_cell": {"a": 5.8, "b": 7.0, "gamma": 65.5}}}, "ground_state": {"method": "r²SCAN+rVV10", "program": "dft", "energy_above_hull_meV_per_atom": 34, "magnetic_order": "none"}, "notes_on_the_results": {"notes": ["Relaxing moves Ag atoms by up to 1.4 Å, so the values are of a face that has rearranged, and may no longer end as it was cut."]}, "run_times": {"this_property": ["The learned potential PET-OMat, first guess at the structure, which DFT may not use (8 atoms): 8 s on 4 vCPUs (AMD EPYC).", "The learned potential PET-OMat, screening and relaxations of candidate slabs, 3 runs (at most 128 atoms): from 64 s (1 face) to 5.2 min (14 faces) on 16 vCPUs, summing to 7.4 min.", "r²SCAN+rVV10 single point, 9 runs (cell with vacuum): from 12 s (24 atoms, 9 k-points) to 23 s (40 atoms, 9 k-points) on 16 vCPUs (AMD EPYC), summing to 2.6 min.", "r²SCAN+rVV10 single point, 6 runs: from 10 s (8 atoms, 54 k-points) to 24 s (24 atoms, 4 k-points, cell with vacuum) on 4 vCPUs (AMD EPYC), summing to 1.7 min.", "r²SCAN+rVV10 relaxation in a fixed cell, 6 runs (9 k-points, cell with vacuum): from 24 s (32 atoms, 5 steps) to 53 s (40 atoms, 7 steps) on 16 vCPUs (AMD EPYC), summing to 3.4 min.", "r²SCAN+rVV10 single point with band energies, 3 runs (cell with vacuum): from 40 s (32 atoms, 12 k-points, bands at 20 k-points) to 66 s (40 atoms, 9 k-points, bands at 20 k-points) on 16 vCPUs (AMD EPYC), summing to 2.6 min.", "r²SCAN+rVV10 single point with band energies, 2 runs (8 atoms, bands at 1 k-point): 8 s (32 k-points) and 9 s (75 k-points) on 4 vCPUs (AMD EPYC).", "HSE06 single point with band energies (8 atoms, 75 k-points, bands at 3 k-points): 38 s on 16 vCPUs (Intel Xeon).", "HSE06 single point, 3 runs (24 atoms, cell with vacuum): from 31 s (4 k-points) to 1.7 min (6 k-points) on 16 vCPUs, summing to 2.8 min.", "Together these used 5.3 vCPU-hours.", "These runs were for 3 cuts of its faces together."]}}